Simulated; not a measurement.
{"formula": "Ti3Si2", "space_group": "P4/mbm", "property": "Bader charges", "method": {"name": "r²SCAN, with Bader's analysis of the density", "program": "our DFT code", "known_error": "In our tests on over 100 crystals, our DFT code's and VASP's mean charges of an element differed by 0.01 e in the median, and by about 0.3 e at most, in perchlorates, where our DFT code's match a calculation with all the electrons."}, "notes": ["Sites are numbered by element in the order of the structure's list, and are given only where an element's atoms differ by 0.05 e or more.", "A Bader charge is not an oxidation state: in a salt it's usually smaller, and in an alloy it also counts how the atoms share the space.", "Our own script averages the atoms' charges, and gives any maximum of the density on a bond between two like atoms of a non-metal or metalloid to those atoms.", "Electrons between the atoms, as in an electride, count as an atom's unless the density has a maximum there."], "structure": {"cell": {"a": 6.669, "c": 3.403}, "sites": [["Ti", "2a", 0, 0, 0], ["Ti", "4h", 0.1722, 0.6722, 0.5], ["Si", "4g", 0.3734, 0.8734, 0]], "relaxed_in": "r²SCAN", "starting_structure": "a calculated one from the Open Quantum Materials Database"}, "values": {"mean_charges_e": {"Ti": 1.1, "Si": -1.65}, "charges_of_unlike_sites_e": {"Ti1": 1.02, "Ti2": 1.14}, "mean_basin_volumes_Å3": {"Ti": 11.6, "Si": 20.4}}, "ground_state": {"method": "r²SCAN", "program": "our DFT code", "energy_above_hull_meV_per_atom": 13, "magnetic_order": "none"}, "run_times": {"this_property": ["Our DFT code, r²SCAN single point with Bader charges (10 atoms, 576 k-points): 22 s on 4 vCPUs (AMD EPYC)."]}}